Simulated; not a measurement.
{"title": "On bare CoO(100), TiF₄ converts the oxide: one Co atom leaves with F ligands, and the rest of the reagent stays", "sort": "conversion", "process": "A model of a step in thermal atomic layer etching. Materials and reagents are varied systematically, so this pair needn't be a known or workable etch.", "surface": "bare CoO(100). The reacting atom is one of the top Co atoms, chosen for its low coordination. It starts with 5 O as neighbours.", "notation": "Each energy is that of its equation's right side less the left, so it's negative where energy is released. What isn't in square brackets is a gas.", "series": [{"series": "On oxides, TiF₄ converts the oxide: a metal atom leaves with F ligands, and the rest of the reagent stays", "what_changes": "the surface", "here": "bare CoO(100)"}, {"series": "On the (100) face of a rock-salt oxide, TiF₄ converts the oxide: a metal atom leaves with F ligands, and the rest of the reagent stays", "what_changes": "the compound", "here": "CoO"}, {"series": "On bare CoO(100), a reagent converts the oxide: one Co atom leaves with F ligands, and the rest of the reagent stays", "what_changes": "the reagent", "here": "TiF₄"}], "method": {"slab": "The slab was cut from the crystal, at r²SCAN+rVV10's lattice, as a stoichiometric and nonpolar one whose ending the learned potential PET-MAD chose. Both its sides were relaxed in r²SCAN+rVV10 before its lowest atoms were held. Its ions start in high spin, in an antiferromagnetic order. The searches for lower electronic states keep that order, and no Hubbard U is used. For this record DFT relaxed all but the 32 held atoms of the slab's 128 (Co₆₄O₆₄), in a periodic cell of 11.94 by 12.27 Å at 76° (1.42 nm²) that is 25 Å high.", "dft": "Plane-wave PAW DFT in our DFT code, with a cutoff of 570 eV (around which the plane waves fade out), the Γ point alone, Gaussian smearing of 0.02 eV and a dipole correction. Each gas is one molecule in a box, at the same cutoff. Structures were converged on r²SCAN+rVV10's own forces, to 0.03 eV/Å unless a doubt says otherwise, by our optimiser, in which a learned potential only chooses the next point. Each energy is then a single point with a search for lower electronic states, magnetic ones included. The values in HSE06-D3(BJ), rev-vdW-DF2 and RPBE are such single points on r²SCAN+rVV10's structures, and not those methods' own minima or saddles. RPBE has no dispersion term, so can put a state that dispersion binds, as it does a large adsorbed molecule, far too high.", "search": "Each changed surface was searched with the potential PET-MAD-S 1.6, learned from r²SCAN without spin, with D3(BJ) added, in 432 relaxations from random starts, short hot dynamics, ligands placed anew and hops of anions. That potential was shown Mg in place of Co. The lowest forms were then annealed and ranked again by a second learned potential, for further starts. Only forms in which every ligand is whole and bonded to some metal atom or the new centre, and no other metal atom has moved by over 1.6 Å, were counted. Those counts include a deeper search, from new starts and with more moves of anions, for the surface with 1 Ti in place of its Co atom, and 2 F adsorbed. Molecules' shapes and spins were searched with the learned potential OrbMol-v2. DFT relaxed the lowest one or few of each, and its own lowest is given. A lower form may exist."}, "known_errors": ["This sort of step hasn't been checked against measurements on surfaces.", "A search with twice the effort and another seed led DFT to a form of one of the changed surfaces over 0.1 eV lower in 11 of 46 repeated cases (by up to 1.33 eV). Those repeats were made without any deeper search. On halides, slabs with 1.5 to 2.1 times the atoms changed 12 cases' energies by 0.076 eV on average (2.1% of their mean size), and by at most 0.22. VASP, on the same structures and where it found the same total moments, changed 26 cases' energies by 0.035 eV on average (1.3% of their mean size), and by at most 0.18. A finer k-mesh changed 24 cases' energies by 0.007 eV on average (0.2% of their mean size), and by at most 0.08.", "With two or more ligands on the atom, one search alone can miss a far lower form. ", "Molecules and crystals passed our check of the changes between like cases, against measured or tabulated enthalpies, which include the vibrations that these energies lack. r²SCAN+rVV10's mean errors, with their shares of the enthalpies' mean size, were 0.17 eV (5%) for 19 sublimations of halides, 0.10 eV (9%) for 13 gaseous dimers and adducts, 0.31 eV (33%) for 9 gas reactions that each exchange two to four F for Cl (half of it from InF₃ alone) and 0.33 eV (35%) for 4 reactions that form gaseous acetylacetonates. In the first two groups its values mostly lie above the enthalpies. On r²SCAN+rVV10's structures the four shares were 4, 8, 50 and 52% in HSE06-D3(BJ); 11, 10, 39 and 46% in rev-vdW-DF2; 43, 42, 41 and 53% in RPBE; 4, 5, 35 and 24% in ωB97M-V.", "Energies are electronic ones, extrapolated to no smearing, with no zero-point, thermal or entropy terms and no spin–orbit coupling. They hold for this slab and coverage, and the slab's size wasn't varied for this case.", "These are differences between minima. No barrier was calculated, nor any decomposition of the ligands, and each gas is the one written molecule, though some would condense or form larger ones.", "A conversion counts from the free reagent and the bare surface, so it includes the binding of all that stays. The merely adsorbed reagent may lie far lower, so a negative value doesn't show that the oxide is etched."], "values": [{"quantity": "energy of the conversion", "definition": "[the starting surface] + TiF₄ → [the surface with 1 Ti in place of its Co atom, and 2 F adsorbed] + CoF₂", "eV": {"r²SCAN+rVV10": 1.21, "HSE06-D3(BJ)": 1.09, "rev-vdW-DF2": 1.13, "RPBE": 1.47}, "agreement": "The 3 methods with dispersion agree on the sign, and span 0.12 eV, or 10% of r²SCAN+rVV10's value. RPBE, without dispersion, has the same sign as r²SCAN+rVV10."}], "notes": ["In rev-vdW-DF2 a slab has next to no gap where r²SCAN+rVV10 gives it one, so those values are less sure.", "HSE06-D3(BJ)'s values are less sure, since the program warned of the starting surface and the surface with 1 Ti in place of its Co atom, and 2 F adsorbed (dispersion reference change).", "D3's coefficients for Co switch near these structures, by a step of about 0.08 eV for each such atom, so HSE06-D3(BJ)'s values, and any that build on them, are less sure.", "RPBE's values are less sure, since the program warned of CoF₂ (changed orbitals)."], "states": {"about": "All of these are r²SCAN+rVV10's, unless a key names another method. An atom's number is its place in the cell, and a bonded neighbour is any atom within about 1.3 times the sum of the covalent radii. Atoms' moments are Hirshfeld's. A slab's gap and edges are those of the whole thin slab at its k-points, surface states and underside included, so they aren't the material's own. Where a molecule has no bound empty level, its LUMO is a state of its box. The dipole is the whole cell's, and is positive where its positive end is on top. Numbers differ from state to state. Positions are those of the reacting atom, its ligands and their bonded neighbours, or of the atoms around a vacancy, with the vacuum along +z.", "each": [{"state": "the starting surface", "formula": "Co₆₄O₆₄", "bonded_neighbours_Å": {"Co55": "O103 2.09, O106 2.09, O81 2.10, O108 2.12, O105 2.12"}, "bonds_that_tie_it_to_the_surface_Å": {"Co55": [2.09, 2.09, 2.1, 2.12, 2.12]}, "bader_charges_e": {"Co55": 1.3}, "moments_muB": {"cell": 0.0, "Co55": 2.58, "sizes on the other Co": "2.53 to 2.58"}, "gap_eV": {"r²SCAN+rVV10": 1.05, "HSE06-D3(BJ)": 3.11}, "band_edges_from_the_vacuum_eV": {"r²SCAN+rVV10": {"highest_filled": -4.02, "lowest_empty": -2.96}, "HSE06-D3(BJ)": {"highest_filled": -5.07, "lowest_empty": -1.96}}, "dipole_e_Å": -0.01, "positions_Å": "Co55 2.99 6.04 12.30; O81 2.99 5.98 10.21; O103 1.49 7.51 12.33; O105 1.49 4.53 12.33; O106 4.48 7.51 12.33; O108 4.48 4.53 12.33"}, {"state": "TiF₄", "formula": "TiF₄", "bonded_neighbours_Å": {"Ti1": "F4 1.75, F5 1.75, F3 1.75, F2 1.75"}, "bader_charges_e": {"Ti1": 2.42, "F5": -0.61}}, {"state": "the surface with 1 Ti in place of its Co atom, and 2 F adsorbed", "formula": "Co₆₃TiO₆₄F₂", "other_starts_relaxed_by_dft_lie_higher_by_eV": [0.15, 0.16], "bonded_neighbours_Å": {"Ti128": "F130 1.78, O104 1.90, O102 1.96, O105 2.04, O107 2.07, O80 2.26"}, "bonds_that_tie_it_to_the_surface_Å": {"Ti128": [1.9, 1.96, 2.04, 2.07, 2.26]}, "ligands'_bonds_to_metal_atoms_Å": ["F: F129–Co50 2.04, F129–Co54 1.97", "F: F130–Ti128 1.78"], "bader_charges_e": {"Ti128": 2.34, "F129": -0.74, "F130": -0.65, "sum over the ligands": -1.39}, "moments_muB": {"cell": -3.0, "Ti128": -0.04, "sizes on the other Co": "2.53 to 2.62"}, "gap_eV": {"r²SCAN+rVV10": 0.99, "HSE06-D3(BJ)": 3.12}, "band_edges_from_the_vacuum_eV": {"r²SCAN+rVV10": {"highest_filled": -4.69, "lowest_empty": -3.7}, "HSE06-D3(BJ)": {"highest_filled": -5.81, "lowest_empty": -2.69}}, "dipole_e_Å": -0.57, "positions_Å": "Co50 -0.06 5.81 12.51; Co54 -0.03 3.02 12.47; O80 3.03 6.02 10.25; O102 1.61 7.40 12.34; O104 1.76 4.62 12.17; O105 4.45 7.45 12.27; O107 4.47 4.60 12.29; Ti128 3.00 6.02 12.51; F129 0.02 4.35 13.93; F130 3.07 5.99 14.29"}, {"state": "CoF₂", "formula": "CoF₂", "other_starts_relaxed_by_dft_lie_higher_by_eV": [0.0], "bonded_neighbours_Å": {"Co1": "F3 1.71, F2 1.71"}, "bader_charges_e": {"Co1": 1.3, "F2": -0.65, "F3": -0.65}, "moments_muB": {"molecule": 3.0, "Co1": 2.65, "F2": 0.17, "F3": 0.17}, "homo_lumo_gap_eV": {"r²SCAN+rVV10": 1.39, "HSE06-D3(BJ)": 4.07}, "positions_Å": "Co1 8.00 8.00 8.00; F2 9.27 8.11 9.15; F3 6.74 7.90 6.85"}]}, "run_times": ["r²SCAN+rVV10 relaxation in our DFT code, with the learned potential PET-MAD choosing the steps, 4 runs (128 to 130 atoms): 1,036 to 6,000 s each on 16 vCPUs (AMD EPYC, Intel Xeon).", "r²SCAN+rVV10 single point in our DFT code, with a search for lower electronic states, 4 runs (128 to 130 atoms): 737 to 3,716 s each on 16 vCPUs (AMD EPYC, AMD EPYC 9755, Intel Xeon).", "search for low forms with the learned potential PET-MAD and D3(BJ), 4 runs (129 to 130 atoms): 1,354 to 2,428 s each on 16 vCPUs (AMD EPYC).", "search for low forms with the learned potential PET-MAD and D3(BJ) (128 atoms): 2,340 s on 32 vCPUs (AMD EPYC).", "rev-vdW-DF2 single point in our DFT code, with a search for lower electronic states, 2 runs (128 to 130 atoms): 273 to 1,119 s each on 16 vCPUs (AMD EPYC, Intel Xeon).", "RPBE single point in our DFT code, with a search for lower electronic states, 2 runs (128 to 130 atoms): 866 to 1,244 s each on 16 vCPUs (AMD EPYC, Intel Xeon).", "HSE06-D3(BJ) single point in our DFT code, with a search for lower electronic states (128 atoms): 78 s on one H200.", "search for a molecule's low forms with the learned potential OrbMol-v2, 2 runs (3 to 5 atoms): 13 to 26 s each on 8 vCPUs (AMD EPYC, Intel Xeon).", "r²SCAN+rVV10 relaxation of a molecule in our DFT code, with the learned potential OrbMol-v2 choosing the steps, 3 runs (3 to 5 atoms): 35 to 204 s each on 16 vCPUs (AMD EPYC).", "r²SCAN+rVV10 single point of a molecule in our DFT code, with a search for lower electronic states, 3 runs (3 to 5 atoms): 60 to 192 s each on 8 vCPUs (AMD EPYC).", "rev-vdW-DF2 single point of a molecule in our DFT code, with a search for lower electronic states, 2 runs (3 to 5 atoms): 32 to 92 s each on 8 vCPUs (AMD EPYC).", "RPBE single point of a molecule in our DFT code, with a search for lower electronic states, 2 runs (3 to 5 atoms): 19 to 57 s each on 8 vCPUs (AMD EPYC).", "HSE06-D3(BJ) single point of a molecule in our DFT code, with a search for lower electronic states, 2 runs (3 to 5 atoms): 11 to 25 s each on one H200.", "ωB97M-V single point of a molecule in our DFT code, with a search for lower electronic states, 2 runs (3 to 5 atoms): 10 to 19 s each on one H200.", "anneals by molecular dynamics, and relaxations with a learned potential, and not DFT (130 atoms): 138 s on one shared H100.", "HSE06-D3(BJ) single point in our DFT code, with a search for lower electronic states (130 atoms): 7,735 s on 16 vCPUs (Intel Xeon)."]}